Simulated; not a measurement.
{"material": "amorphous Al₀.₇Si₀.₃O₁.₆₅ on InP", "family": "amorphous insulators on silicon, germanium and other cubic channels", "design": {"channel": "InP", "host": "Al", "guest": "Si", "share": 0.3, "nitrogen": 0}, "what": "one cell of amorphous Al₀.₇Si₀.₃O₁.₆₅", "formula": "Al32O76Si14", "method": "Quenched from the melt with the learned potential PET-MAD, which also gave the vibrations, and relaxed with its cell in r²SCAN (our DFT code). The gap with vibrations is from one snapshot, so its difference from the gap at rest is noisy. A gap is at Γ. It passes over one filled level for every 20 anions, and up to as many empty ones that are spread over fewer than ten atoms. Our DFT code is version 0.2.0, and VASP is version 6.6.1, in our patched build r10. PET-MAD gives forces in two ways, as the gradient of its energy and by a quicker direct prediction, which needn't agree with it. This cell was quenched with the gradient, and the glasses in the method's own check against measurements with the direct forces. The optical permittivity is from r²SCAN in VASP.", "check_against_measurements": {"summary": "This method failed its check, against internal photoemission from one group on 12 channels and photoemission from seven groups on silicon. Between channels, a change in the insulator's conduction edge over the channel's valence edge was 0.68 eV off (root mean square), where 0.5 was allowed and predicting no change gives 0.70. A change of insulator was 0.69 eV off for electrons, against 0.64, and 0.87 for holes, against 0.92. Without silica, both were about twice as far off as predicting no change. Against internal photoemission, the conduction edges of insulators other than silica lay 0.5 eV too low on silicon, on average, and 0.5 eV too high on germanium. Barriers for holes were 0.7 eV too high on average, and Al₂O₃'s and HfO₂'s on silicon 0.9 to 2.3 eV too high. Nine of the alloy channels weren't compared, SiGe among them. The channel's gap, which the barrier for electrons subtracts, is unchecked, as are the density, the permittivity and the bonds.", "properties": {}}, "caveats": ["By our own rule, a cell is partly crystallised if its cations' strongest Bragg peak is over half a perfect crystal's. Glassy ones have 0.15 to 0.4 of it, and some lie between.", "The hybrid's gaps of these glasses can miss those of real films by about 2 eV either way. Silica's is 9.9 eV against a measured 8.9 (Afanas'ev and Stesmans, 2000)."], "quench_ps": 13.8, "partly_crystallised": false, "density_g_cm3": 2.526, "optical_permittivity_zz": 2.371, "gap_ev": {"r2scan": 4.89, "hse06": 5.997, "dielectric_dependent_pbe0": 8.481, "dielectric_dependent_pbe0_with_vibrations": 8.183}, "cations": {"Al": {"anions_around": 4.25, "median_bond_angstrom": 1.785}, "Si": {"anions_around": 4.0, "median_bond_angstrom": 1.615}}, "largest_force_left_ev_angstrom": 0.055, "structure_from_learned_potential": {"lattice_angstrom": [[11.782, 0.0, 0.0], [0.0, 11.782, 0.0], [0.0, 0.0, 11.782]], "sites_fractional": [["O", 0.3286, 0.1953, 0.8301], ["O", 0.9605, 0.0499, 0.6922], ["O", 0.2597, 0.7686, 0.1553], ["Si", 0.6131, 0.2814, 0.4014], ["Si", 0.0105, 0.5746, 0.9988], ["Al", 0.0354, 0.4042, 0.3216], ["Al", 0.5119, 0.898, 0.9487], ["O", 0.3719, 0.431, 0.3488], ["O", 0.1419, 0.9459, 0.5674], ["O", 0.6591, 0.8733, 0.9326], ["Al", 0.6443, 0.106, 0.7218], ["Al", 0.3382, 0.4905, 0.6892], ["Si", 0.5422, 0.891, 0.6167], ["Si", 0.7712, 0.5332, 0.787], ["O", 0.4557, 0.4172, 0.6261], ["O", 0.4907, 0.6214, 0.4774], ["Al", 0.9066, 0.7231, 0.7997], ["O", 0.6545, 0.4874, 0.7383], ["Al", 0.7237, 0.2026, 0.9623], ["O", 0.9364, 0.0421, 0.4442], ["O", 0.9349, 0.5043, 0.2987], ["Al", 0.5029, 0.4306, 0.2637], ["Al", 0.8714, 0.3152, 0.4871], ["O", 0.1613, 0.8778, 0.3298], ["Al", 0.2499, 0.7596, 0.2993], ["Al", 0.1438, 0.9586, 0.9881], ["Al", 0.171, 0.5841, 0.4857], ["Si", 0.3139, 0.3287, 0.8608], ["O", 0.9962, 0.8246, 0.4727], ["O", 0.3059, 0.5452, 0.5508], ["O", 0.8626, 0.8695, 0.838], ["O", 0.8701, 0.2269, 0.9734], ["Al", 0.5228, 0.4236, 0.9828], ["O", 0.7801, 0.869, 0.4554], ["O", 0.0114, 0.2678, 0.7901], ["O", 0.5683, 0.4129, 0.4199], ["O", 0.3064, 0.03, 0.2052], ["Al", 0.9708, 0.1398, 0.3321], ["O", 0.3267, 0.6595, 0.9738], ["O", 0.8982, 0.1243, 0.2063], ["O", 0.9067, 0.6049, 0.0825], ["O", 0.0293, 0.433, 0.9868], ["Al", 0.5589, 0.2441, 0.1182], ["Al", 0.4763, 0.0736, 0.522], ["Al", 0.2372, 0.4726, 0.3082], ["Al", 0.3696, 0.7142, 0.5252], ["O", 0.3299, 0.0705, 0.5385], ["Si", 0.5079, 0.6801, 0.3472], ["O", 0.7529, 0.664, 0.8434], ["O", 0.8444, 0.0067, 0.0435], ["O", 0.261, 0.3529, 0.983], ["O", 0.4611, 0.0078, 0.865], ["O", 0.5874, 0.2877, 0.2634], ["O", 0.4495, 0.3765, 0.8557], ["Al", 0.9684, 0.1124, 0.0624], ["O", 0.8457, 0.6581, 0.4863], ["Al", 0.5542, 0.3759, 0.7317], ["Al", 0.4454, 0.4736, 0.4856], ["Si", 0.0176, 0.1831, 0.6871], ["O", 0.7431, 0.2688, 0.4379], ["O", 0.8662, 0.6004, 0.6964], ["O", 0.1674, 0.8176, 0.9597], ["O", 0.0473, 0.6203, 0.5687], ["O", 0.5324, 0.1899, 0.4597], ["O", 0.6097, 0.7652, 0.3338], ["Al", 0.6447, 0.7672, 0.824], ["O", 0.921, 0.2169, 0.5895], ["O", 0.8401, 0.4397, 0.8552], ["O", 0.7137, 0.0869, 0.8594], ["O", 0.08, 0.9972, 0.1157], ["O", 0.0171, 0.8056, 0.7162], ["O", 0.1067, 0.0799, 0.3394], ["Si", 0.9155, 0.5746, 0.5672], ["O", 0.6386, 0.8284, 0.6899], ["O", 0.4974, 0.7643, 0.8722], ["O", 0.2184, 0.7319, 0.5311], ["Al", 0.7765, 0.9621, 0.921], ["Al", 0.0912, 0.7862, 0.5868], ["O", 0.1468, 0.4009, 0.2098], ["O", 0.8882, 0.7497, 0.2896], ["Al", 0.9062, 0.622, 0.2249], ["O", 0.6762, 0.1472, 0.0948], ["O", 0.6107, 0.2455, 0.7256], ["O", 0.1387, 0.4458, 0.4236], ["O", 0.9913, 0.6385, 0.8818], ["O", 0.1431, 0.1586, 0.6361], ["Al", 0.8646, 0.0696, 0.5705], ["Al", 0.6585, 0.8979, 0.3751], ["O", 0.2519, 0.3967, 0.7598], ["Si", 0.3381, 0.0616, 0.85], ["Al", 0.0707, 0.9565, 0.4304], ["Al", 0.7672, 0.0566, 0.1695], ["Al", 0.1696, 0.997, 0.2338], ["O", 0.7331, 0.0575, 0.6176], ["O", 0.5542, 0.9408, 0.4815], ["O", 0.5287, 0.5651, 0.948], ["Si", 0.382, 0.0385, 0.0949], ["Al", 0.9397, 0.3375, 0.9007], ["O", 0.0451, 0.0152, 0.8966], ["O", 0.3888, 0.6032, 0.7666], ["Al", 0.138, 0.3459, 0.0645], ["O", 0.6919, 0.9923, 0.2721], ["O", 0.8988, 0.4451, 0.5426], ["O", 0.385, 0.7542, 0.3684], ["O", 0.4579, 0.926, 0.0792], ["O", 0.5121, 0.5802, 0.2561], ["Al", 0.9882, 0.938, 0.7874], ["Si", 0.4312, 0.6412, 0.8898], ["O", 0.2814, 0.0319, 0.9792], ["O", 0.6272, 0.3157, 0.9845], ["O", 0.4287, 0.8163, 0.6123], ["Si", 0.2201, 0.718, 0.0363], ["O", 0.5224, 0.0251, 0.6624], ["O", 0.9679, 0.2827, 0.3733], ["Si", 0.8723, 0.7776, 0.423], ["Si", 0.2256, 0.0467, 0.6211], ["O", 0.2622, 0.0037, 0.7489], ["O", 0.4801, 0.3883, 0.1202], ["O", 0.4448, 0.1567, 0.0825], ["O", 0.0721, 0.2184, 0.0656], ["O", 0.2061, 0.6195, 0.3356], ["O", 0.1283, 0.6156, 0.0586]]}, "structure_after_r2scan": {"lattice_angstrom": [[11.79, 0.099, -0.102], [0.099, 11.65, -0.092], [-0.102, -0.092, 11.836]], "sites_fractional": [["O", 0.3268, 0.1963, 0.8295], ["O", 0.9598, 0.0479, 0.688], ["O", 0.2658, 0.7637, 0.1556], ["Si", 0.613, 0.2775, 0.401], ["Si", 0.013, 0.5761, 0.9981], ["Al", 0.0342, 0.4053, 0.3195], ["Al", 0.5134, 0.8985, 0.9507], ["O", 0.3735, 0.4295, 0.3488], ["O", 0.1436, 0.9467, 0.5655], ["O", 0.6603, 0.872, 0.9343], ["Al", 0.6475, 0.1069, 0.7227], ["Al", 0.3374, 0.4892, 0.6873], ["Si", 0.5415, 0.8927, 0.618], ["Si", 0.7713, 0.5334, 0.7838], ["O", 0.455, 0.4126, 0.6262], ["O", 0.4921, 0.6206, 0.4821], ["Al", 0.9086, 0.7216, 0.7974], ["O", 0.6533, 0.4907, 0.7335], ["Al", 0.7223, 0.2006, 0.9636], ["O", 0.9377, 0.0435, 0.4407], ["O", 0.9359, 0.5098, 0.2953], ["Al", 0.5027, 0.4299, 0.2653], ["Al", 0.8706, 0.314, 0.4836], ["O", 0.1626, 0.8761, 0.3277], ["Al", 0.2518, 0.7563, 0.2981], ["Al", 0.1439, 0.9591, 0.9869], ["Al", 0.1708, 0.5836, 0.4847], ["Si", 0.3117, 0.3317, 0.8602], ["O", 0.9977, 0.8255, 0.471], ["O", 0.3074, 0.5432, 0.5489], ["O", 0.8631, 0.8685, 0.8356], ["O", 0.8679, 0.226, 0.976], ["Al", 0.5214, 0.4242, 0.985], ["O", 0.7815, 0.8781, 0.461], ["O", 0.0075, 0.2648, 0.7924], ["O", 0.5706, 0.4112, 0.4226], ["O", 0.305, 0.0314, 0.2038], ["Al", 0.9712, 0.1403, 0.331], ["O", 0.3306, 0.6542, 0.9723], ["O", 0.8976, 0.125, 0.2053], ["O", 0.9115, 0.6138, 0.0811], ["O", 0.0261, 0.4322, 0.9885], ["Al", 0.558, 0.2433, 0.1177], ["Al", 0.4745, 0.077, 0.5256], ["Al", 0.2368, 0.4687, 0.3083], ["Al", 0.369, 0.714, 0.5278], ["O", 0.3289, 0.0747, 0.543], ["Si", 0.5097, 0.6803, 0.354], ["O", 0.7547, 0.6644, 0.8426], ["O", 0.8456, 0.0026, 0.0452], ["O", 0.258, 0.3548, 0.9816], ["O", 0.4606, 0.0079, 0.8669], ["O", 0.5853, 0.2845, 0.2638], ["O", 0.4472, 0.3782, 0.8567], ["Al", 0.9672, 0.1113, 0.0625], ["O", 0.8438, 0.6639, 0.4873], ["Al", 0.5541, 0.3786, 0.7343], ["Al", 0.4466, 0.4715, 0.4872], ["Si", 0.0145, 0.1824, 0.6863], ["O", 0.7443, 0.2607, 0.434], ["O", 0.8663, 0.5994, 0.6945], ["O", 0.1729, 0.8168, 0.9597], ["O", 0.0465, 0.619, 0.5662], ["O", 0.531, 0.1894, 0.4592], ["O", 0.61, 0.7666, 0.3426], ["Al", 0.6443, 0.7666, 0.8236], ["O", 0.9194, 0.2172, 0.5874], ["O", 0.8382, 0.438, 0.8528], ["O", 0.7149, 0.0839, 0.86], ["O", 0.0803, 0.9946, 0.1148], ["O", 0.0177, 0.8047, 0.7148], ["O", 0.1077, 0.0804, 0.3387], ["Si", 0.9144, 0.5764, 0.5651], ["O", 0.6388, 0.8282, 0.6908], ["O", 0.498, 0.7646, 0.8715], ["O", 0.2179, 0.7306, 0.5335], ["Al", 0.7775, 0.9587, 0.9221], ["Al", 0.0912, 0.7872, 0.587], ["O", 0.1454, 0.398, 0.2092], ["O", 0.8817, 0.7557, 0.2904], ["Al", 0.9048, 0.628, 0.2226], ["O", 0.6752, 0.1434, 0.0936], ["O", 0.6142, 0.2479, 0.7333], ["O", 0.1393, 0.4442, 0.4215], ["O", 0.9941, 0.6368, 0.8802], ["O", 0.1409, 0.1606, 0.638], ["Al", 0.8622, 0.0673, 0.5651], ["Al", 0.658, 0.9026, 0.3789], ["O", 0.2501, 0.4001, 0.7585], ["Si", 0.3367, 0.0618, 0.8509], ["Al", 0.0728, 0.9564, 0.4282], ["Al", 0.768, 0.0535, 0.17], ["Al", 0.1704, 0.9958, 0.2333], ["O", 0.7332, 0.0607, 0.6167], ["O", 0.5525, 0.9431, 0.4841], ["O", 0.5337, 0.5648, 0.9464], ["Si", 0.3799, 0.0396, 0.0948], ["Al", 0.9369, 0.3352, 0.903], ["O", 0.042, 0.0152, 0.897], ["O", 0.391, 0.603, 0.764], ["Al", 0.1371, 0.3443, 0.0635], ["O", 0.6941, 0.9917, 0.2733], ["O", 0.8937, 0.4469, 0.5366], ["O", 0.3849, 0.7535, 0.3722], ["O", 0.4576, 0.9255, 0.0796], ["O", 0.5163, 0.5797, 0.2614], ["Al", 0.9859, 0.9383, 0.7857], ["Si", 0.434, 0.6409, 0.8879], ["O", 0.28, 0.0338, 0.9784], ["O", 0.6255, 0.3146, 0.9874], ["O", 0.428, 0.8195, 0.6129], ["Si", 0.2248, 0.715, 0.0354], ["O", 0.5232, 0.0289, 0.6652], ["O", 0.9667, 0.285, 0.3712], ["Si", 0.8713, 0.7826, 0.4243], ["Si", 0.2252, 0.0478, 0.6224], ["O", 0.2613, 0.0023, 0.7494], ["O", 0.4799, 0.3906, 0.1208], ["O", 0.442, 0.1583, 0.0838], ["O", 0.0716, 0.2162, 0.0633], ["O", 0.2061, 0.6179, 0.3357], ["O", 0.1335, 0.6132, 0.0557]]}, "run_times": ["r²SCAN and HSE06 on the channel's crystal in our DFT code (8 atoms): 28 s on 16 vCPUs (AMD EPYC).", "melt and quench of the insulator on the channel with PET-MAD, 10 runs (267 atoms): 795 to 1,652 s each on 16 vCPUs (AMD EPYC, Intel Xeon).", "r²SCAN relaxation of the stack in our DFT code, 10 runs (267 atoms): 190 to 432 s each on 16 vCPUs (AMD EPYC, Intel Xeon).", "melt, quench and vibrations of the glass with PET-MAD, on its energy's gradient, 6 runs (122 atoms): 3,114 to 6,176 s each on 4 vCPUs (AMD EPYC, Intel Xeon).", "r²SCAN relaxation of the glass in our DFT code, 6 runs (122 atoms): 150 to 490 s each on 16 vCPUs (AMD EPYC, Intel Xeon).", "levels of the glass in our DFT code, once with HSE06 and twice with dielectric-dependent PBE0, 6 runs (122 atoms): 171 to 415 s each on 16 vCPUs (AMD EPYC, Intel Xeon)."]}